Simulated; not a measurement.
{"formula": "In4As3P", "space_group": "P-43m", "property": "point defect", "of": {"defect": "As on In's site"}, "method": {"name": "r²SCAN+rVV10 supercell at one k-point, searched from several starting structures in PBEsol, corrected for its size, and set against HSE06's band edges, with the energies of the states that are stable or nearly so from a larger supercell of 96 atoms", "program": "VASP 6.6.1, with our DFT code for the band edges and the permittivity, and pydefect 0.10.1 for the correction", "known_error": "This sort of defect wasn't checked systematically, but donors' levels deeper than 0.1 eV were 0.4 eV from measured ones on average, and anion vacancies' 0.6 eV; formation energies were 0.5 eV off for Schottky and Frenkel pairs, nearly all in halides, and a like calculation of neutral oxygen vacancies was 0.8 eV off; those tests had no larger supercell."}, "notes": ["Charges from +2 to −4 were calculated, in a supercell of 48 atoms whose images lie 10.4 Å apart. There, at one mean-value k-point, away from Γ, VASP relaxed 28 defect structures with PBEsol, and then, with r²SCAN+rVV10, the best at each charge that the defect held. A relaxation stops, often at its first step in the second functional, once it is predicted to gain under 4 meV more in the first or 8 meV in the second, and that gain is counted. One that runs out of steps may have up to 50 meV left. The size correction (after Kumagai and Oba) uses a static permittivity of 13.9, from our DFT code's perturbation theory with r²SCAN. That functional gives this crystal a direct gap of only 0.37 eV, so the permittivity is a rough one, from a coarse k-mesh that avoids the points of high symmetry.", "Only the nearest neighbours are listed, so longer bonds may be left out."], "caution": "Some of these results are doubtful; see the notes after them.", "values": {"host_band_gap_eV": 0.65, "stable_charges": [2, 1, 0], "transition_levels": [{"charges": "+2/+1", "above_valence_band_eV": 0.28, "below_conduction_band_eV": 0.37}, {"charges": "+1/0", "above_valence_band_eV": 0.64, "below_conduction_band_eV": 0.02}], "formation_energy_with_fermi_level_at_valence_band_top_eV": {"+2": 0.66, "+1": 0.94, "0": 1.58, "-1": 3.21}, "formation_energy_with_fermi_level_in_mid_gap_eV": 1.27, "growth_for_these_energies": {"favours_the_defect": "most", "chemical_potentials_from_elements_at_0_K_eV": {"As": -0.01, "In": -0.7}, "in_equilibrium_with": ["elemental P", "solid InAs from the Materials Project", "solid InP from the Materials Project"]}, "opposite_growth": {"chemical_potentials_from_elements_at_0_K_eV": {"As": -0.72, "In": 0.0}, "in_equilibrium_with": ["elemental In", "solid InAs from the Materials Project"], "adds_to_formation_energy_eV": 1.41}, "unpaired_electrons": {"+2": 0, "+1": 1, "0": 0}, "capture_of_a_carrier": {"charge_before": 2, "captures": "electron", "zero_phonon_line_eV": 0.37, "relaxation_energy_eV": 0.2, "mean_phonon_energy_meV": 26, "huang_rhys_factor": 7.8, "classical_barrier_to_nonradiative_capture_eV": 0.04, "emission_peak_if_radiative_eV": null, "emission_width_at_300_K_eV": null}}, "structure": {"cell": {"a": 6.032}, "sites": [["In", "4e", 0.246, 0.246, 0.246], ["As", "3c", 0, 0.5, 0.5], ["P", "1a", 0, 0, 0]], "relaxed_in": "r²SCAN+rVV10", "starting_structure": "an ordered model of a disordered alloy, made by putting other elements into a structure from the Materials Project or the Crystallography Open Database and relaxing it with the learned potential PET-OMat"}, "ground_state": {"method": "r²SCAN+rVV10", "program": "our DFT code", "energy_above_hull_meV_per_atom": 3, "magnetic_order": "none"}, "notes_on_the_results": {"notes": ["Aligned by the mean electrostatic potential, HSE06's valence-band top lies 0.16 eV below r²SCAN+rVV10's, and its conduction-band bottom 0.14 eV above r²SCAN+rVV10's, whose gap is 0.35 eV with the supercell's settings. Unless it is said below, a deep level stays put while those edges move, so its depth changes by that edge's shift.", "With r²SCAN+rVV10, VASP also relaxed the states that are stable or nearly so in a larger supercell, of 96 atoms whose images lie 14.8 Å apart, and corrected them likewise. That changed their energies by +0.03 eV at +2, −0.02 eV at +1 and −0.04 eV at 0. The results include those changes, while the structures, the relaxation that follows a capture and any other state's energy are the first cell's. Counting from the valence-band top, the first cell alone gave (+2/+1) at 0.32 eV; (+1/0) not settled.", "At a charge of +2, it has 1 P at 2.39 Å and 3 As at 2.48 Å, where In had 1 P at 2.57 Å and 3 As at 2.63 Å. At a charge of +1, with one unpaired electron and 78% of the atoms' spin on one P and four As, it has 1 P at 2.47 Å and 3 As at 2.55 Å, where In had 1 P at 2.57 Å and 3 As at 2.63 Å. At a charge of 0, it has 3 As at 2.60 Å and 1 P at 2.62 Å, where In had 1 P at 2.57 Å and 3 As at 2.63 Å.", "These energies put the crystal 3 meV per atom above its competing phases of other formulas, which is within the functional's error, so it is taken as level with them, which narrows the chemical potentials' range or fixes them.", "At a charge of +2 the defect can capture an electron from the conduction-band bottom, which frees 0.37 eV. The atoms then move, by 2.1 amu^½ Å in mass-weighted distance, and give 0.20 eV to phonons, so the emission peaks at 0.17 eV. Of that relaxation, 0.03 eV is the correction for the cell's size, mostly for the ions' polarisation beyond it. The motion and its forces are only those within the cell. By the forces that set off that motion, the phonons' mean energy is 26 meV, and so the Huang–Rhys factor is 7.8. That makes the band 0.17 eV wide at half its height in the cold, and 0.25 eV at 300 K. The two states' parabolas cross 0.04 eV up, which is the classical barrier to capture without light. Any error in HSE06's gap passes into these energies. Stiff modes rule the phonons' mean energy, so the Huang–Rhys factor is a lower bound. By these energies so much of what the capture frees goes to phonons that it would hardly give light, so its peak and width are only for information. In our tests in GaN, this method's emission peaks were 0.15 to 0.9 eV too low.", "That near the valence-band top, and at so high a charge, (+2/+1) may not lie in the gap at all, given the error of the correction for the cell's size.", "With the Fermi level at the valence-band top, the formation energy is 4.89 eV at a charge of −2, 6.84 eV at −3 and 8.75 eV at −4. By these runs those charges are never stable, and in a larger cell the defect may not keep them.", "Another form of this crystal is 1 meV per atom lower, so this one may be unstable to a distortion that this supercell can't hold.", "The remaining notes are on the crystal's structure and ground state.", "In r²SCAN+rVV10, a gap as narrow as this crystal's is often half the real one, or less."]}, "run_times": {"this_property": ["Our DFT code, r²SCAN single point, 2 runs (8 atoms): 6 s (54 k-points) and 9 s (256 k-points) on 4 vCPUs (AMD EPYC).", "Our DFT code, r²SCAN single point with band energies, 4 runs (8 atoms, 5×5×5 k-mesh): from 6 s (bands at 2 k-points) to 11 s (bands at 4 k-points) on 4 vCPUs (AMD EPYC), summing to 37 s.", "Our DFT code, HSE06 single point with band energies (8 atoms, 5×5×5 k-mesh, bands at 2 k-points): 53 s on 16 vCPUs (AMD EPYC).", "Our DFT code, r²SCAN DFPT permittivity and Born charges with their ground state (8 atoms, 54 k-points): 2.2 min on 4 vCPUs (AMD EPYC).", "Our DFT code, r²SCAN DFPT Γ-point phonons with their ground state (8 atoms, 54 k-points): 11 min on 4 vCPUs (AMD EPYC).", "pydefect, finite-size charge corrections, 33 runs: 1 to 3 s each on 4 vCPUs, summing to 62 s.", "Its runs, timed or not, include those on the perfect crystal, and any on an element, but not those behind its hull of competing phases."]}}